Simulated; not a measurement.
{"formula": "Ti5VC4", "space_group": "C2/m", "property": "Bader charges", "method": {"name": "r²SCAN, with Bader's analysis of the density", "program": "our DFT code", "known_error": "In our tests on over 100 crystals, our DFT code's and VASP's mean charges of an element differed by 0.01 e in the median, and by about 0.3 e at most, in perchlorates, where our DFT code's match a calculation with all the electrons."}, "notes": ["Sites are numbered by element in the order of the structure's list, and are given only where an element's atoms differ by 0.05 e or more.", "A Bader charge is not an oxidation state: in a salt it's usually smaller, and in an alloy it also counts how the atoms share the space.", "Our own script averages the atoms' charges, and gives any maximum of the density on a bond between two like atoms of a non-metal or metalloid to those atoms.", "Electrons between the atoms, as in an electride, count as an atom's unless the density has a maximum there."], "structure": {"cell": {"a": 13.105, "b": 3.054, "c": 6.039, "beta": 104.45}, "sites": [["Ti", "2a", 0, 0, 0], ["Ti", "4i", 0.3357, 0, 0.6484], ["Ti", "4i", 0.3376, 0, 0.1776], ["V", "2c", 0, 0, 0.5], ["C", "4i", 0.1684, 0, 0.5933], ["C", "4i", 0.4987, 0, 0.2515]], "relaxed_in": "r²SCAN", "starting_structure": "a calculated one from the Alexandria database"}, "values": {"mean_charges_e": {"Ti": 1.27, "V": 1.57, "C": -1.98}, "charges_of_unlike_sites_e": {"Ti1": 1.18, "Ti2": 1.42, "Ti3": 1.17, "C1": -2.02, "C2": -1.94}, "mean_basin_volumes_Å3": {"Ti": 11.6, "V": 7.9, "C": 12.8}}, "ground_state": {"method": "r²SCAN", "program": "our DFT code", "energy_above_hull_meV_per_atom": 109, "magnetic_order": "none"}, "repeats": [{"of": "Bader's analysis", "report": ["The program critic2 divided VASP's r²SCAN density of our DFT code's structure among the atoms by Bader's method.", "Bader charges, in e, as each element's mean: Ti +1.26, V +1.55 and C −1.96.", "Where an element's atoms differ, their charges by site are: Ti1 +1.13, Ti2 +1.42, Ti3 +1.15, C1 −2.00 and C2 −1.91."]}], "run_times": {"this_property": ["Our DFT code, r²SCAN single point with Bader charges (10 atoms, 768 k-points): 14 s on 16 vCPUs (AMD EPYC)."]}}